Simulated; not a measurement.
{"formula": "MnSbTe4", "space_group": "C2/m", "property": "electric field gradients and quadrupole couplings", "method": {"name": "r²SCAN+rVV10", "program": "dft", "known_error": "In our tests on 74 crystals, none a known magnet or with a U, 83 quadrupole couplings lay typically 10% from the measured ones, but small ones can be far off, and in four salts with nearly degenerate d orbitals Fe's Mössbauer splittings were mostly 1.6 to 3 times too large."}, "notes": ["The gradients are for atoms at rest. Vzz is the tensor's principal value of largest size. A coupling is the size of eQVzz/h, for the isotope's tabulated quadrupole moment Q (Stone, IAEA, INDC(NDS)-0833, 2021). A site's number counts its element's sites in the structure's order.", "Spin–orbit coupling is left out, which can move the gradients at and beside Sb and Te. In our tests it moved some heavy elements' by next to nothing, and Bi's in Bi₂Se₃ by over half.", "The gradients are those of the magnetic state, whose order, uneven filling of the orbitals or slight distortion can give a site a gradient or an asymmetry that the structure's symmetry forbids. Where it makes a site's atoms differ, the largest is given. An NQR line leaves out the hyperfine field of that order, which would split it.", "The remaining notes are on the crystal's structure and ground state.", "r²SCAN+rVV10 can give a metal moments that are too large, or that the real one lacks, and can choose the wrong order."], "caution": "Some of these results are doubtful; see the notes after them.", "values": {"sites": {"Mn": {"Vzz_1e21_V_per_m2": -0.44, "asymmetry": 0.59, "isotope": "55Mn", "quadrupole_coupling_size_MHz": 3.49, "highest_NQR_line_MHz": 0.989}, "Sb": {"Vzz_1e21_V_per_m2": -3.82, "asymmetry": 0.67, "Vzz_axis": "along b", "isotope": "121Sb", "quadrupole_coupling_size_MHz": 50.1, "highest_NQR_line_MHz": 14.0}, "Te1": {"Vzz_1e21_V_per_m2": 13.8, "asymmetry": 0.5}, "Te2": {"Vzz_1e21_V_per_m2": 13.6, "asymmetry": 0.46}}}, "structure": {"cell": {"a": 13.778, "b": 4.046, "c": 7.244, "beta": 120.49}, "sites": [["Mn", "2a", 0, 0, 0], ["Sb", "2d", 0, 0.5, 0.5], ["Te", "4i", 0.1412, 0, 0.8335], ["Te", "4i", 0.3699, 0, 0.7279]], "relaxed_in": "r²SCAN+rVV10", "starting_structure": "a calculated one from the Alexandria database"}, "ground_state": {"method": "r²SCAN+rVV10", "program": "dft", "energy_above_hull_meV_per_atom": 59, "magnetic_order": "ferromagnetic"}, "notes_on_the_results": {"notes": ["By Löwdin's projections, Sb's p orbital along the axis of Vzz holds 0.98 electrons, and the two across it 0.94 each on average. These counts move charge from anions to cations, so they compare only between sites with like neighbours, and to about 0.03 electron. In our tests an imbalance of under 0.2 electron followed the gradient poorly.", "At Mn, Te1 and Te2, a coarser mesh of k-points may change the gradient by up to a quarter, or by 0.04 × 10²¹ V/m² where it is small."]}, "run_times": {"this_property": ["r²SCAN+rVV10 single point with electric field gradients, 2 runs (6 atoms, spin-polarised): 75 s (1,080 k-points) and 2.0 min (2,304 k-points) on 16 vCPUs (AMD EPYC).", "r²SCAN+rVV10 single point (6 atoms, 576 k-points, spin-polarised): 45 s on 16 vCPUs (AMD EPYC).", "Together these used 65 vCPU-minutes."]}}